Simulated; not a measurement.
{"formula": "Na4CeNp3S8", "space_group": "R-3m", "property": "relaxed structure and formation energy", "method": {"name": "r²SCAN", "program": "dft", "known_error": "On compounds of Pa to Cm in our tests, with or without rVV10, it missed over 50 measured formation enthalpies by 0.07 to 0.08 eV per atom and 147 volumes by 2.2% on average."}, "notes": ["A learned potential took the relaxation's first steps, and DFT finished it. No distortion of lower symmetry was looked for, except any that an order of spins or orbitals brings, so the crystal may be unstable against one.", "The values with spin–orbit coupling rest on a further run, with no atom moved and the spins started along c. All the others leave it out. With Pa to Cm we haven't tested the coupling's effect on the formation energy against measurement, and it can differ much between functionals and between programs.", "The hull is built from a list of measured and predicted phases of these elements, in the same method. Most of those were relaxed by a learned potential and then loosely by DFT, which in a few left the potential's cell as it was.", "In our tests the cohesive energies of Th to Cm missed by up to 1 eV per atom.", "A label such as Na1 counts that element's sites, in the structure's order.", "The formation energy is relative to bcc Na, fcc Ce, α-Np and orthorhombic S₈.", "Our list of phases has no other structure of this formula, so none was compared.", "r²SCAN leaves the 4f electron of trivalent Ce at the Fermi level, which can make an insulator a metal. A partly filled 4f shell has several states in r²SCAN, and a calculation can end in one that is up to 0.1 eV per atom above the lowest.", "A partly filled 5f shell has several states in r²SCAN, and a calculation can end in one that is up to 0.1 eV per atom above the lowest, with another gap and another ranking of the magnetic orders.", "The moments on neptunium are the spins alone, without the orbital moment, which opposes the spin and is usually as large or larger. The real moments on neptunium, and their order, may be quite different, or they may vanish.", "Neptunium has no stable isotope, so this crystal is radioactive.", "r²SCAN can choose the wrong magnetic order, or give one to a crystal that really has none.", "The moment on Ce is the spin alone, without the orbital moment, which opposes the spin and is usually larger."], "values": {"formation_energy_eV_per_atom": -1.974, "energy_above_hull_meV_per_atom": 0, "cohesive_energy_eV_per_atom": 4.79, "band_gap_eV": 0.52, "density_g_per_cm3": 5.13, "volume_Å3_per_atom": 24.28, "magnetic_order": "ferromagnetic", "kind_of_order_is_decided_in_this_method": null, "net_moment_μB_per_formula_unit": 13.0, "formation_energy_with_spin_orbit_eV_per_atom": -1.937, "band_gap_with_spin_orbit_eV": 0.43, "dimensions_of_bonding": 3, "is_polar": false, "nearest_neighbours_Å": {"Np–S": 2.83, "Ce–S": 2.85, "Na–S": 2.94}, "neighbours": {"Na1": "6 S at 2.94 Å [NaS₆ octahedron]", "Na2": "6 S at 2.97 Å [NaS₆ octahedron]", "Ce": "6 S at 2.85 Å [CeS₆ octahedron, angles 86 to 94°]", "Np": "6 S at 2.83 Å [NpS₆ octahedron, angles 86 to 94°]", "S1": "3 Np at 2.83 Å and 3 Na at 2.97 Å", "S2": "2 Np at 2.83 Å, 1 Ce at 2.85 Å and 3 Na (1 at 2.94 and 2 at 2.97 Å)"}, "lowest_mixture_of_other_formulas": [{"formula": "NaNpS2", "space_group": "R-3m", "share_of_atoms": 0.75, "formation_energy_eV_per_atom": -1.927, "structure_is_from": "OQMD"}, {"formula": "NaCeS2", "space_group": "R-3m", "share_of_atoms": 0.25, "formation_energy_eV_per_atom": -2.094, "structure_is_from": "the Materials Project"}], "energy_above_that_mixture_meV_per_atom": -5}, "structure": {"cell": {"a": 8.243, "c": 19.806}, "sites": [["Na", "3a", 0, 0, 0], ["Na", "9e", 0.5, 0, 0], ["Ce", "3b", 0, 0, 0.5], ["Np", "9d", 0.5, 0, 0.5], ["S", "6c", 0, 0, 0.2437], ["S", "18h", 0.1651, 0.8349, 0.0888]], "relaxed_in": "r²SCAN", "before_relaxation": {"source": "a calculated one from the Alexandria database", "left_out_as_compressed": true, "compared_with": "the relaxed cell, which is over 3% larger"}}, "notes_on_the_results": {"notes": ["Through its 6 S, Na1 shares edges with 6 Na and 6 Np, and corners with 6 Ce. Through its 6 S, Na2 shares edges with 6 Na, 2 Ce and 4 Np, and corners with 6 Np. Through its 6 S, Ce shares edges with 6 Na and 6 Np, and corners with 6 Na. Through its 6 S, Np shares edges with 6 Na, 2 Ce and 4 Np, and corners with 6 Na.", "Whether the band gap is direct is left open, since the calculated cell is nearly 4 copies of a smaller one, whose bands it folds together. r²SCAN puts the filled 5f levels of neptunium too high and the empty ones too low, so the real gap may be much wider than r²SCAN's.", "Spin–orbit coupling changes the gap by at most a third, and on average narrows the direct gaps by under a third of the least one, so the bands are taken not to be inverted by it.", "A run with spin–orbit coupling can settle in several states, so it was started both afresh and from the saved density of a run without the coupling. The start from the density gives the values with the coupling, since it ended 65 meV per Ce or Np atom below the fresh start, which had no gap, or one under 0.05 eV. These starts can't rule out a still lower state. Each run that read the density was on the DFT code, and its time includes a repeat of the run that saved it."]}, "run_times": {"relaxation_and_ground_state": ["The learned potential PET-OMat, first guess at the structure, which DFT may not use (16 atoms): 8 s on 4 vCPUs (AMD EPYC).", "r²SCAN single point (16 atoms, 3×3×3 k-mesh, spin-polarised): 3.6 min on 4 vCPUs (Intel Xeon).", "r²SCAN single point, 16 runs (spin-polarised): from 13 s (16 atoms, 108 k-points, light settings) to 22 min (32 atoms, 54 k-points, light settings) on 16 vCPUs, summing to 2.0 h.", "r²SCAN relaxation, with its SCF unconverged, 2 runs (spin-polarised): 3.4 min (16 atoms, 5×5×5 k-mesh, 1 step) and 7.2 min (32 atoms, 256 k-points) on 16 vCPUs (Intel Xeon).", "r²SCAN relaxation, 3 runs (16 atoms, spin-polarised): from 5.3 min (8×8×8 k-mesh, 4 steps) to 12 min (5×5×5 k-mesh, 6 steps) on 16 vCPUs, summing to 26 min.", "r²SCAN relaxation, 2 runs (32 atoms, 256 k-points, spin-polarised, 4 steps): 26 to 35 min each on 32 vCPUs (Intel Xeon).", "r²SCAN single point with band energies, 2 runs (16 atoms, 8×8×8 k-mesh, spin-polarised): 4.7 min (bands at 62 k-points) and 9.6 min (bands at 11 k-points) on 16 vCPUs.", "r²SCAN single point with band energies (16 atoms, 3×3×3 k-mesh, bands at 13 k-points, spin-polarised): 4.7 min on 4 vCPUs (Intel Xeon).", "r²SCAN+SOC single point with band energies (16 atoms, 3×3×3 k-mesh, bands at 13 k-points): 2.1 min on 16 vCPUs (AMD EPYC).", "r²SCAN+SOC single point with band energies, 2 runs (16 atoms, 3×3×3 k-mesh): 17 min (bands at 13 k-points) and 31 min (with a search for the band edges over many further k-points) on 4 vCPUs (Intel Xeon).", "Together these used 82 vCPU-hours."]}}